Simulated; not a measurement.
{"formula": "BaSn2O3", "space_group": "Imma", "property": "Seebeck coefficient against doping and temperature", "of": {"carriers": "electrons"}, "method": {"name": "Boltzmann equation at a constant relaxation time, on HSE06's bands with spin–orbit coupling, as our own script fitted them to its levels and r²SCAN's", "program": "The DFT code and BoltzTraP2 26.3.1", "known_error": "In our tests on 16 doped crystals with gaps under 1 eV in r²SCAN, it missed 66 measured coefficients by 20 μV/K in the median, and nine in ten by under 70."}, "notes": ["BoltzTraP2 interpolated the bands from 292 k-points that symmetry leaves distinct, and misses further points near the edges by about 1 meV.", "Each mass is that of one parabolic band with as many electrons and the same conductivity or Seebeck coefficient.", "While one sign of carrier conducts, the coefficient depends on how the relaxation time changes with energy, and not on its length. The second set of values has scattering in proportion to the density of states, which in doped crystals missed measurements by more, nearly always falling short, and sometimes had the wrong sign.", "The highest power factor is sought among the dopings of 10¹⁷ to 10²¹ per cm³ that give the coefficient the carriers' own sign, and leave the Fermi level within 0.5 eV of the gap.", "Doping only moves the Fermi level in the static crystal's bands, which is crude at 10²¹ per cm³. Phonon drag and polarons are left out, and whether the crystal can be so doped or so heated isn't calculated."], "caution": "Some of these results are doubtful; see the notes after them.", "structure": {"cell": {"a": 6.203, "b": 8.119, "c": 10.253}, "sites": [["Ba", "4e", 0, 0.25, 0.0459], ["Sn", "8h", 0, 0.0013, 0.6543], ["O", "4e", 0, 0.25, 0.3143], ["O", "8f", 0.2789, 0, 0]], "relaxed_in": "r²SCAN", "starting_structure": "a calculated one from the Open Quantum Materials Database"}, "values": {"net_doping_per_cm3": [1e+18, 1e+19, 1e+20, 1e+21], "seebeck_coefficient_microvolt_per_K": {"300 K": [-465, -270, -100, -25], "600 K": [-553, -356, -171, -47], "900 K": [-605, -409, -218, -66]}, "seebeck_coefficient_with_scattering_by_density_of_states_microvolt_per_K": {"300 K": [-420, -227, -66, -13], "600 K": [-503, -306, -123, -28], "900 K": [-552, -356, -166, -42]}, "seebeck_coefficient_by_axis_microvolt_per_K": {"a": {"300 K": [-463, -268, -99, -27], "600 K": [-551, -354, -170, -50], "900 K": [-605, -409, -218, -70]}, "b": {"300 K": [-495, -298, -118, -32], "600 K": [-574, -376, -184, -65], "900 K": [-588, -426, -233, -113]}, "c": {"300 K": [-468, -272, -103, -20], "600 K": [-556, -359, -174, -36], "900 K": [-607, -410, -218, -51]}}, "conductivity_over_relaxation_time_1e18_per_ohm_m_s": {"300 K": [0.08, 0.79, 7.3, 49], "600 K": [0.071, 0.71, 6.7, 48], "900 K": [0.065, 0.64, 6.2, 46]}, "conductivity_over_relaxation_time_by_axis_1e18_per_ohm_m_s": {"a": {"300 K": [0.17, 1.7, 15, 100], "600 K": [0.15, 1.5, 14, 100], "900 K": [0.14, 1.3, 13, 97]}, "b": {"300 K": [0.0037, 0.038, 0.43, 3.0], "600 K": [0.0041, 0.041, 0.42, 3.2], "900 K": [0.0041, 0.04, 0.4, 3.5]}, "c": {"300 K": [0.065, 0.65, 6.1, 43], "600 K": [0.06, 0.6, 5.7, 40], "900 K": [0.055, 0.54, 5.2, 37]}}, "undoped_seebeck_coefficient_microvolt_per_K": {"600 K": -157, "900 K": -104}, "undoped_seebeck_coefficient_with_scattering_by_density_of_states_microvolt_per_K": {"600 K": -246, "900 K": -175}, "undoped_seebeck_coefficient_by_axis_microvolt_per_K": {"a": {"600 K": -522, "900 K": -375}, "b": {"600 K": 1169, "900 K": 847}, "c": {"600 K": -792, "900 K": -608}}, "undoped_conductivity_over_relaxation_time_1e18_per_ohm_m_s": {"600 K": 3.2e-05, "900 K": 0.0036}, "undoped_conductivity_over_relaxation_time_by_axis_1e18_per_ohm_m_s": {"a": {"600 K": 5.3e-05, "900 K": 0.0059}, "b": {"600 K": 2.3e-05, "900 K": 0.0028}, "c": {"600 K": 1.8e-05, "900 K": 0.002}}, "undoped_carriers_of_each_sign_per_cm3": {"600 K": 260000000000000.0, "900 K": 3.1e+16}, "fermi_level_above_the_conduction_band_bottom_eV": {"300 K": [-0.08, -0.01, 0.08, 0.37], "600 K": [-0.21, -0.09, 0.06, 0.36], "900 K": [-0.37, -0.18, 0.01, 0.35]}, "conductivity_mass_in_electron_masses": {"300 K": [0.35, 0.36, 0.39, 0.57], "600 K": [0.39, 0.4, 0.42, 0.59], "900 K": [0.44, 0.44, 0.46, 0.61]}, "seebeck_mass_in_electron_masses": {"300 K": [0.8, 0.8, 0.78, 0.82], "600 K": [0.79, 0.79, 0.8, 0.79], "900 K": [0.8, 0.8, 0.81, 0.75]}, "highest_power_factor_over_relaxation_time_1e10_W_per_m_K2_s": {"300 K": 7.9, "600 K": 20, "900 K": 33}, "doping_at_that_power_factor_per_cm3": {"300 K": 5e+19, "600 K": 1e+20, "900 K": 2e+20}, "seebeck_coefficient_at_that_power_factor_microvolt_per_K": {"300 K": -147, "600 K": -144, "900 K": -153}, "gap_of_these_bands_eV": 1.28}, "ground_state": {"method": "r²SCAN", "program": "dft", "energy_above_hull_meV_per_atom": 98, "magnetic_order": "none"}, "notes_on_the_results": {"notes": ["The bands are r²SCAN's, corrected by a fit to HSE06's own levels at 37 k-points. Near the edges the fit misses a point that is left out of it by about 2 meV, on average.", "The bands have a gap of 1.28 eV, against a gap of 0.93 eV in r²SCAN with spin–orbit coupling.", "Within 0.3 eV of their bottom, the conduction bands have minima at Γ (one valley).", "The undoped values hang on the gap, and the coefficient above all on the assumption that electrons and holes have the same relaxation time. At 600 and 900 K they hold only for a perfect crystal, since a real one's defects can outnumber so few carriers. At 600 K the coefficient can be tens of μV/K off, since the sums count no state over 18 kT from the Fermi level. At 300 K the gap is too wide for the sums to give them.", "The values without an axis are for grains of all orientations side by side. It can conduct under 5% as well along b as it does at best, so the coefficient there is of little use, and a few carriers of the other sign can set it.", "The remaining notes are on the crystal's structure and ground state.", "Another structure of this formula, one from OQMD in space group C2/c, lies 15 meV per atom below the crystal.", "At its size, the gap in r²SCAN is typically 20 to 40% too narrow, by our tests, and can be under half the real one."]}, "run_times": {"this_property": ["r²SCAN+SOC single point with band energies, 6 runs (12 atoms, 75 k-points): from 9 s (bands at 6 k-points) to 54 s (bands at 108 k-points) on 16 vCPUs, summing to 2.5 min.", "Gaussian-process model of a hybrid's correction to the bands, 3 runs: 1 to 2 s each on 4 vCPUs (AMD EPYC), summing to 4 s.", "HSE06+SOC single point with band energies, 2 runs (12 atoms, 16 k-points, light settings): 1.8 min (bands at 13 k-points) and 2.5 min (bands at 18 k-points) on 16 vCPUs (Intel Xeon).", "BoltzTraP2, band interpolation and Boltzmann transport (12 atoms, 5 bands, 292 irreducible k-points): 9 s on 4 vCPUs (AMD EPYC).", "BoltzTraP2, band interpolation and search for valleys (12 atoms, 5 bands, 292 irreducible k-points): 7 s on 4 vCPUs (AMD EPYC).", "Together these used 1.8 vCPU-hours."]}}